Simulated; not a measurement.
{"formula": "CaFeF5", "space_group": "P2_1/c", "property": "magnetic ordering temperature, exchange couplings and magnons", "method": {"name": "r²SCAN+U (U = 2.5 eV on Fe) fit to collinear orders' energies, with a classical Monte Carlo", "program": "The DFT code and UppASD 6.0.2", "known_error": "On oxides and fluorides with a U it was mostly too low, and came within a quarter of the measured ordering temperature for 7 of 9 in our first test but only 1 of 11 in a second, where it gave 0.1 to 2 times the measured one, and it was far too high for a ferromagnetic iodide."}, "notes": ["The couplings are from the energies of collinear orders, with the relaxed crystal held. 23 runs were made, in cells of up to 56 atoms. The k-meshes have 12 to 24 points.", "The magnons are from linear spin-wave theory without anisotropy.", "The Curie–Weiss temperature is much rougher than an ordering temperature, and can have the wrong sign where couplings compete.", "A coupling's neighbours are the number of such pairs that an atom of its first site has, on average.", "With the same couplings, quantum spins S would have mean-field and Curie–Weiss temperatures (S + 1)/S times as large as these classical ones.", "With a U the couplings and magnons may still be too strong. Classical spins order too low, which can hide that in the temperature.", "The remaining notes are on the crystal's structure and ground state.", "In our tests on five chlorides and bromides, the gap in r²SCAN with a U was up to 1.5 eV too narrow. We have tested no fluoride, whose gap may be several eV too narrow.", "r²SCAN+U can choose the wrong magnetic order, or give one to a crystal that really has none."], "caution": "Some of these results are doubtful; see the notes after them.", "values": {"neel_temperature_K": null, "mean_field_temperature_K": 143, "curie_weiss_temperature_K": -146, "model_keeps_the_order": true, "magnon_bandwidth_meV": 15, "fastest_magnon_speed_km_per_s": 8.4, "slowest_magnon_speed_km_per_s": 0.42, "mean_spins_with_what_they_induce_μB": {"Fe": 5.0}, "chief_couplings": [{"pair": "Fe–Fe", "distance_Å": 3.8, "neighbours": 2, "spins": "opposed", "J_meV": -18.4}, {"pair": "Fe–Fe", "distance_Å": 5.44, "neighbours": 1, "spins": "opposed", "J_meV": -0.03}, {"pair": "Fe–Fe", "distance_Å": 5.49, "neighbours": 2, "spins": "parallel", "J_meV": -0.01}, {"pair": "Fe–Fe", "distance_Å": 5.52, "neighbours": 4, "spins": "half opposed", "J_meV": -0.01}, {"pair": "Fe–Fe", "distance_Å": 5.6, "neighbours": 1, "spins": "opposed", "J_meV": -0.03}, {"pair": "Fe–Fe", "distance_Å": 6.42, "neighbours": 1, "spins": "opposed", "J_meV": -0.2}, {"pair": "Fe–Fe", "distance_Å": 6.56, "neighbours": 1, "spins": "opposed", "J_meV": -0.24}, {"pair": "Fe–Fe", "distance_Å": 7.49, "neighbours": 2, "spins": "parallel", "J_meV": -0.12}, {"pair": "Fe–Fe", "distance_Å": 7.55, "neighbours": 2, "spins": "parallel", "J_meV": 0.0}, {"pair": "Fe–Fe", "distance_Å": 7.6, "neighbours": 2, "spins": "parallel", "J_meV": -0.1}, {"pair": "Fe–Fe", "distance_Å": 7.63, "neighbours": 1, "spins": "opposed", "J_meV": 0.0}, {"pair": "Fe–Fe", "distance_Å": 7.72, "neighbours": 4, "spins": "parallel", "J_meV": 0.0}]}, "measured": ["Measured: Curie-Weiss temperature -202 K (powder, magnetic susceptibility)."], "structure": {"cell": {"a": 5.494, "b": 10.118, "c": 7.601, "beta": 109.79}, "sites": [["Ca", "4e", 0.0308, 0.02, 0.2549], ["Fe", "4e", 0.3934, 0.2457, 0.6], ["F", "4e", 0.104, 0.1196, 0.5551], ["F", "4e", 0.1434, 0.1117, 0.0037], ["F", "4e", 0.3254, 0.64, 0.3615], ["F", "4e", 0.3467, 0.2023, 0.3371], ["F", "4e", 0.3867, 0.6004, 0.8089]], "relaxed_in": "r²SCAN+U (U = 2.5 eV on Fe)", "starting_structure": "a measured one from the Crystallography Open Database"}, "ground_state": {"method": "r²SCAN+U", "program": "dft", "energy_above_hull_meV_per_atom": 15, "magnetic_order": "antiferromagnetic"}, "notes_on_the_results": {"notes": ["They are fitted to E = −Σ J e·e over pairs of unit vectors, so a positive J favours parallel spins. There are 14 couplings, out to 7.7 Å, which take in those of longer bonds. The fit has no separate term for one bond within that reach. The fit misses the energies by 0.00 meV per spin, where those energies span 37 meV per spin.", "All of one atom's couplings add up to: Fe +36.9 meV. In such a sum each counts as positive where it favours this order. In the model, parallel spins lie 37 meV per spin above this order, with the structure held.", "In the model this order is stable against every small turn, so no spiral, canting or other order lies lower.", "In a classical Monte Carlo (UppASD) it orders at 15 K, against 143 K in mean field. Its couplings of over a twentieth of the strongest join the spins only into chains. The Monte Carlo's figure then rests on what little holds the order together, and on the shape of the sample that was simulated, so it isn't given as a value. Whether and where the real crystal orders would also depend on quantum fluctuations and on the anisotropy, which is left out."]}, "run_times": {"this_property": ["r²SCAN+U single point, 23 runs (spin-polarised): from 11 s (28 atoms, 24 k-points) to 27 s (56 atoms, 16 k-points) on 16 vCPUs, summing to 6.8 min.", "UppASD, classical Heisenberg Monte Carlo temperature scan with the model's ground state and spin waves (4 spins and 46 couplings per cell, supercells of some thousands of spins): 25 s on 16 vCPUs (AMD EPYC).", "Together these used 1.9 vCPU-hours."]}}